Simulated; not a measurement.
{"formula": "CdNp4O12", "space_group": "C2/m", "property": "Mössbauer parameters", "of": {"nucleus": "237Np"}, "method": {"name": "r²SCAN", "program": "dft", "known_error": "In our tests its isomer shifts missed 6 measured ones by 6 mm/s on average, of a range of 92."}, "notes": ["The parameters are for atoms at rest. They are calculated with harder PAW data than usual. Velocities are for the γ ray of 59.54 keV. They are calculated without the U, on the structure and in the magnetic order that r²SCAN+U gave. The coupling is eQVzz, for the ground level's tabulated quadrupole moment Q of +3886 mb (Stone, IAEA, INDC(NDS)-0833, 2021). A site's number counts its element's sites in the structure's order.", "The isomer shift is against NpAl₂, from the density at the nucleus by a straight line that is fitted to the measured shifts of 6 sites. So few sites, of which only one is in a metal, make the known error itself unsure. The one of Np(VI) was missed by 16 mm/s when it was left out of the fit. We haven't compared this nucleus's calculated couplings with measured ones.", "Spin–orbit coupling is left out, which can move the gradients at and beside Np. In our tests it moved some heavy elements' by next to nothing, and Bi's in Bi₂Se₃ by over half.", "The gradients are those of the magnetic state, whose order, uneven filling of the orbitals or slight distortion can give a site a gradient or an asymmetry that the structure's symmetry forbids.", "The line was fitted to shifts from −57 to +35 mm/s, so one outside that range may be further off.", "The remaining notes are on the crystal's structure and ground state.", "The ground state's moments on neptunium are the spins alone, without the orbital moments that spin–orbit coupling brings. The real moments on neptunium, and their order, may be quite different, or they may vanish.", "With spin–orbit coupling a gap in r²SCAN+U is usually too narrow, so it needn't be nearer the real one than the gap without.", "r²SCAN+U can choose the wrong magnetic order, or give one to a crystal that really has none.", "With a U, an order of the f orbitals can distort a crystal far more than it really does."], "caution": "The crystal's structure or ground state is in some doubt; see the notes after the results.", "values": {"sites": {"Np1": {"isomer_shift_mm_per_s": -60, "quadrupole_coupling_mm_per_s": null}, "Np2": {"isomer_shift_mm_per_s": -36, "quadrupole_coupling_mm_per_s": null}}, "mean_isomer_shift_mm_per_s": -48}, "structure": {"cell": {"a": 11.361, "b": 8.072, "c": 8.168, "beta": 133.25}, "sites": [["Cd", "2a", 0, 0, 0], ["Np", "4e", 0.25, 0.25, 0], ["Np", "4f", 0.25, 0.25, 0.5], ["O", "4i", 0.2808, 0, 0.5702], ["O", "4i", 0.2928, 0, 0.005], ["O", "8j", 0.0122, 0.1918, 0.8103], ["O", "8j", 0.2176, 0.2893, 0.7205]], "relaxed_in": "r²SCAN+U (U = 1 eV on Np)", "starting_structure": "a calculated one from the Alexandria database"}, "ground_state": {"method": "r²SCAN+U", "program": "dft", "energy_above_hull_meV_per_atom": 88, "magnetic_order": "antiferromagnetic"}, "notes_on_the_results": {"notes": ["At Np1 the calculation gives a quadrupole coupling eQVzz of +25.67 mm/s, from Vzz = +13.1 at 43° to its shortest bond (to O) and η = 0.97, with Vzz in 10²¹ V/m².", "At Np2 the calculation gives a quadrupole coupling eQVzz of −41.72 mm/s, from Vzz = −21.3 at 68° to its shortest bond (to O) and η = 0.95, with Vzz in 10²¹ V/m².", "No quadrupole coupling is given as a value, since the f shell may be partly filled, and this calculation can't be relied on for which of its orbitals are filled.", "No hyperfine field is given, since at Np it usually comes mostly from the 5f electrons' orbital moment, which needs spin–orbit coupling.", "The remaining notes are on the crystal's structure and ground state.", "The crystal's relaxation began in space group Immm with 17 atoms in the primitive cell, and didn't keep that symmetry.", "The electrons with a U may settle in several states, and this is the lowest that a search found in this cell."]}, "run_times": {"this_property": ["r²SCAN single point, 2 runs (17 atoms, spin-polarised): 17 s (32 k-points) and 48 s (180 k-points) on 16 vCPUs (AMD EPYC).", "r²SCAN single point with electric field gradients (17 atoms, 180 k-points, spin-polarised, 800 eV cutoff): 2.2 min on 16 vCPUs (AMD EPYC).", "Together these used 52 vCPU-minutes."]}}